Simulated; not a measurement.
{"subject": "Diffusion of one Au adatom on Ru(0001) under 3% of biaxial compression", "series": ["Adatoms on Ru(0001) under 3% of biaxial compression, in which the adatom changes", "Au adatoms on Ru(0001), under strain, in which the biaxial strain changes"], "substrate": "The cell has Ru₆₄ and one adatom, in 10.46 × 10.46 Å at 60°, and is 21.9 Å high. It was cut from the hcp crystal (a = 2.697 Å in r²SCAN+rVV10, and r²SCAN+rVV10's c/a of 1.577), with close-packed rows along x, and its lowest 32 atoms are held. The clean slab was relaxed in each semilocal method, also from one random shake, which found nothing lower by over 0.02 eV. No other reconstruction was tried, whatever the real face does.", "method": {"r²SCAN+rVV10": "Plane-wave PAW in the DFT code, with a cutoff of 450 eV (the middle of a smooth one), 3 × 3 k-points centred on Γ, Gaussian smearing of 0.15 eV extrapolated to zero, and a dipole correction. Sites and saddles were run without spin, unless a test of each found a lower magnetic state. Each site and saddle is converged to 0.03 eV/Å on DFT's own forces, and each saddle's DFT curvature along its path is negative or nearly zero, unless a doubt says otherwise. Forces had an SCF tolerance of 1e-6 eV an atom, which is looser than the default. Each energy had the default, and the program's search for lower electronic states.", "PBEsol": "Converged in the same way at its own lattice constant (-0.2%), with a cutoff of 420 eV. Its points began at r²SCAN+rVV10's, and it had no search of its own for other sites or paths.", "RPBE": "Converged in the same way at its own lattice constant (+1.4%), with a cutoff of 420 eV. Its points began at r²SCAN+rVV10's, and it had no search of its own for other sites or paths.", "search": "The learned potential PET-MAD-S v1.6.0 and then PET-OMAD-S v1.0.0, corrected to this case's 12 r²SCAN+rVV10 points, proposed the structures. From 6 unlike places it found 2 sites and traced 1 path between sites, and 5 exchanges with one surface atom, of which DFT followed the lowest if it came within about 0.6 eV of the hops. Every energy here is DFT's, but which sites a saddle joins, and the stability of each point in other directions, rest on that corrected potential. An exchange that DFT didn't follow can still end far below the adatom's lowest site.", "left_out": "The energies have no zero-point or thermal part, and no spin–orbit coupling. The cell is neutral, and the surface has no defects but those named."}, "known_errors": ["No measurement on a strained, capped, alloyed or partly covered metal was compared. Against 87 measured barriers on flat faces, mostly of metals, r²SCAN+rVV10's median error is 26% (0.08 eV), more often too high than too low, which misses our mark of 20%. Between cases that share an adatom or a substrate and differ by over 0.1 eV, it has the right order in 169 of 186 pairs, with a mean error of 47% of the mean difference. The measurements have errors too, and those of different laboratories sometimes differ severalfold. On the 67 that all three have, the median errors are 25% in r²SCAN+rVV10, 26% in PBEsol and 19% in RPBE.", "Against 26 measured adsorption energies of metal atoms, nearly all on metals, r²SCAN+rVV10's median error is 26% (0.53 eV; always guessing the measured median gives 15%), and it binds too strongly in 21. That misses our mark of 10%.", "A harder search from other starts, begun on another potential, was made for 24 random cases of this sort. It changed none of 31 barriers by over 0.03 eV, and 2 more had a value in only one of the searches. Rearranged structures are only met by chance, and it met one over 0.1 eV below the usual search's lowest in 1 of those cases. In one its lowest site was 1.6 eV (20%) higher.", "In 15 random cases on flat metals, two more layers with a finer k-mesh and more vacuum changed barriers by a mean of 0.01 eV (2% of their mean size) and at most 0.03 eV, and adsorption energies by a mean of 0.04 eV (1% or less of their mean size) and at most 0.14 eV. In 1 case the larger cell gave no barrier. In one more the two cells' lowest sites were unlike structures, 2.8 eV apart.", "In 11 random cases on flat metals, a wider cell changed barriers by a mean of 0.01 eV (3% of their mean size) and at most 0.07 eV, and adsorption energies by a mean of 0.04 eV (1% of their mean size) and at most 0.11 eV. In one more the two cells' lowest sites were unlike structures, 1.1 eV apart."], "meanings": "An adsorption energy is from the clean slab and the free atom, and is negative where the atom binds. A barrier for hopping is the highest saddle on the lowest route that was found from the adatom's lowest site to a copy of it, less that site's energy. A structure counts as rearranged, and not as a site, if an atom of the slab has left its place, or if the adatom lies over 2 Å below where it would touch the slab from above (by covalent radii).", "energies_eV": {"barrier for hopping, in the easiest direction": {"r²SCAN+rVV10": 0.098, "PBEsol": 0.101, "RPBE": 0.079}, "adsorption energy": {"r²SCAN+rVV10": -3.652, "PBEsol": -3.564, "RPBE": -2.659}}, "agreement_between_methods": ["The barrier for hopping spans 0.022 eV among these 3 methods, or 24% of their mean size.", "The adsorption energy spans 0.993 eV among these 3 methods, or 30% of their mean size.", "They agree on the sign of each energy that more than one of them gives."], "rates_per_second": {"about": "At 25, 100, 250 and 400 °C, for crossing one copy of that saddle from the site that its barrier counts from, by transition-state theory with no tunnelling or recrossing. Every method takes r²SCAN+rVV10's prefactors, which treat the adatom alone, on a held slab, as a quantum harmonic oscillator. The prefactors haven't been checked against measurements, and an error of 0.1 eV in a barrier changes a rate 49-fold at 25 °C and 5.6-fold at 400 °C.", "hopping, in the easiest direction": {"prefactor": "9.9e11, 9.9e11, 9.9e11, 9.9e11 (from vibrations of 1.3, 1.3 and 3.7 THz at the site, and 1.8 and 3.7 THz across the saddle)", "note": "The barrier is under 3 kT from 100 °C in RPBE, and from 250 °C in r²SCAN+rVV10 and PBEsol. The motion is then no longer by separate hops, and the rate is only a scale.", "r²SCAN+rVV10": "2.2e10, 4.7e10, 1.1e11, 1.8e11", "PBEsol": "2.0e10, 4.3e10, 1.1e11, 1.7e11", "RPBE": "4.6e10, 8.5e10, 1.7e11, 2.5e11", "fastest_over_slowest": "2.4, 2, 1.6, 1.5"}}, "routes_in_r²SCAN+rVV10": {"barrier for hopping, in the easiest direction": "Routes of this height span the whole plane. On the corrected potential one of them has 2 moves, of 1.5 and 1.5 Å, and advances by (1.3, 2.3) Å."}, "sites_and_saddles_in_r²SCAN+rVV10": {"lowest site": {"place": "an hcp hollow (above an atom of the second layer)", "nearest_neighbours_A": "2 Ru at 2.67, 1 Ru at 2.68", "height_over_the_clean_slab's_outermost_atom_A": 2.2, "most_displaced_atom_of_the_slab": "Ru, by 0.02 Å", "adatom's_Bader_charge_e": -0.24, "adatom's_Hirshfeld_moment_muB": 0.0, "change_in_the_work_function_eV": -0.38, "atoms_around_the_adatom_A": "Au 0.00 0.00 0.00; Ru 1.33 -0.77 -2.19; Ru 0.00 1.53 -2.19; Ru -1.33 -0.77 -2.19; Ru 2.62 1.52 -2.20; Ru 0.00 -3.03 -2.20; Ru -2.63 1.52 -2.20"}, "saddle of the hop": {"energy_over_the_lowest_site_eV": 0.098, "place": "a bridge", "nearest_neighbours_A": "2 Ru at 2.61", "height_over_the_clean_slab's_outermost_atom_A": 2.22, "most_displaced_atom_of_the_slab": "Ru, by 0.03 Å", "adatom's_Bader_charge_e": -0.24, "adatom's_Hirshfeld_moment_muB": 0.0, "change_in_the_work_function_eV": -0.37, "adatom's_rough_share_of_the_motion_along_the_path": 0.99, "atoms_around_the_adatom_A": "Au 0.00 0.00 0.00; Ru 0.68 1.15 -2.24; Ru -0.66 -1.16 -2.24; Ru -1.95 1.13 -2.20; Ru 1.96 -1.13 -2.20; Ru -3.27 -1.14 -2.22; Ru -0.65 3.40 -2.22; Ru 0.66 -3.41 -2.22; Ru 3.29 1.13 -2.22"}, "other site 1": {"energy_over_the_lowest_site_eV": 0.004, "place": "an fcc hollow (above no atom of the second layer)", "nearest_neighbours_A": "3 Ru at 2.68", "height_over_the_clean_slab's_outermost_atom_A": 2.21, "most_displaced_atom_of_the_slab": "Ru, by 0.02 Å", "adatom's_Bader_charge_e": -0.24, "adatom's_Hirshfeld_moment_muB": 0.0, "change_in_the_work_function_eV": -0.38, "atoms_around_the_adatom_A": "Au 0.00 0.00 0.00; Ru 1.32 0.77 -2.20; Ru 0.00 -1.53 -2.20; Ru -1.33 0.77 -2.20; Ru 2.62 -1.51 -2.21; Ru 0.00 3.03 -2.20; Ru -2.62 -1.51 -2.20"}}, "clean_surface": {"work_function_eV": {"r²SCAN+rVV10": 5.3, "PBEsol": 5.3, "RPBE": 4.97}, "top_layer's_d_band_centre_from_the_Fermi_level_eV": {"r²SCAN+rVV10": {"Ru": -1.7}}}, "free_atom": {"moment_muB": {"r²SCAN+rVV10": 1.0, "PBEsol": 1.0, "RPBE": 1.0}}, "run_times": ["r²SCAN+rVV10 relaxation of a bulk metal in the DFT code (2 atoms): 12 s on 8 vCPUs (AMD EPYC).", "r²SCAN+rVV10 relaxation of a clean slab (64 atoms): 314 s on 16 vCPUs (AMD EPYC).", "search for sites and paths on the learned potential PET-MAD-S v1.6.0 (65 atoms): 148 s on 8 vCPUs (AMD EPYC).", "r²SCAN+rVV10 single points that steer the search in the DFT code, 2 runs (65 atoms): 15 to 16 s each on one H100.", "search for sites and paths on the learned potential PET-OMAD-S v1.0.0, corrected to the DFT points so far, 2 runs (65 atoms): 100 to 189 s each on 8 vCPUs (Intel Xeon).", "r²SCAN+rVV10 points that settle a minimum, and its search for lower states, in the DFT code, 2 runs (65 atoms): 38 to 40 s each on one H100.", "r²SCAN+rVV10 points that settle a saddle, and its search for lower states, in the DFT code (65 atoms): 64 s on one H100.", "r²SCAN+rVV10 single point of a clean slab, with the search for lower states, in the DFT code (64 atoms): 406 s on 16 vCPUs (AMD EPYC).", "r²SCAN+rVV10 states of a free atom in the DFT code (1 atoms): 21 s on 8 vCPUs (AMD EPYC).", "r²SCAN+rVV10 single points for the adatom's vibrations in the DFT code, 2 runs (65 atoms): 20 s each on one H100.", "PBEsol relaxation of a bulk metal in the DFT code (2 atoms): 8 s on 8 vCPUs (AMD EPYC).", "PBEsol relaxation of a clean slab, 2 runs (64 atoms): 22 to 298 s each on 16 vCPUs (AMD EPYC).", "PBEsol single point of a clean slab, with the search for lower states, in the DFT code (64 atoms): 291 s on 16 vCPUs (AMD EPYC).", "PBEsol states of a free atom in the DFT code (1 atoms): 10 s on 8 vCPUs (AMD EPYC).", "PBEsol points that settle a minimum, and its search for lower states, in the DFT code, 2 runs (65 atoms): 26 to 32 s each on one H100.", "PBEsol points that settle a saddle, and its search for lower states, in the DFT code (65 atoms): 30 s on one H100.", "RPBE relaxation of a bulk metal in the DFT code (2 atoms): 8 s on 8 vCPUs (AMD EPYC).", "RPBE relaxation of a clean slab, 2 runs (64 atoms): 23 to 290 s each on 16 vCPUs (AMD EPYC).", "RPBE single point of a clean slab, with the search for lower states, in the DFT code (64 atoms): 247 s on 16 vCPUs (AMD EPYC).", "RPBE states of a free atom in the DFT code (1 atoms): 9 s on 8 vCPUs (AMD EPYC).", "RPBE points that settle a minimum, and its search for lower states, in the DFT code, 2 runs (65 atoms): 24 to 36 s each on one H100.", "RPBE points that settle a saddle, and its search for lower states, in the DFT code (65 atoms): 27 s on one H100."]}